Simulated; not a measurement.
{"series": "A molecule breaks one of a surface atom's bonds (the etchant: H₂O; the proton's relay: H₂O; the surface: α-cristobalite SiO₂(101) with 4.9 single silanols per nm²; the site: 1; the atom's end groups at first: (OH); the kind of bond: one to the solid; the earlier steps' gas: H₂O)", "what_changes": "the number of earlier steps on that atom", "about": "These values are gathered from the members' own records, and the series may have further members that aren't given here. A pair of members is compared in the methods that have both. The methods disagree on it if two put it in opposite orders, each by more than any stated margin, and it's otherwise too close to tell if one is within that margin. Signs are counted likewise. A percentage is null where the mean size is within the margin. Agreement between methods doesn't show that they're right.", "quantities": [{"quantity": "the barrier from the lowest earlier minimum on the surface to the saddle, in eV", "methods_and_checks": ["Plane-wave PAW DFT on slabs in the DFT code, with no zero-point terms. A learned potential proposed the structures, r²SCAN+rVV10 converged them, and any other method is a single point on those. Where 17 saddles from the same search were set against experiments, mostly for small molecules on silicon and metals, r²SCAN+rVV10's energy from the gas was off by 0.38 eV on average (70% of their mean size), and too low in 16. Against seven measured activation energies of eliminations from silanes, halodisilanes and germanes in the gas, r²SCAN+rVV10 with zero-point terms was off by 0.18 eV on average (8%), and missed our mark on the changes between like reactions (0.28 eV off, or about 100% of their mean size). On those molecules ωB97M-V (7%) and CCSD(T) (5%) met our marks. The highest step of one atom's removal didn't predict the measured activation energies of eight whole etches of Si and SiO₂, and missed our mark. Three of those, all by halogens or their atoms, had a stage for which no path to a stable product was found, and the other five were off by 0.8 eV on average (about 80%). RPBE has no dispersion term, so can put a state that dispersion binds, as it does a large adsorbed molecule, far too high. The methods' agreement is therefore also counted without it. A value “on a cluster” is a hybrid's on the slab, corrected to the named method on a cluster that is cut from it, and so isn't independent of that hybrid's."], "members": [{"member": "0, (*O)₃Si(OH), bond to *O (a back bond)", "note": "Its own record lists a doubt.", "r²SCAN+rVV10": 1.71, "CCSD(T) on a cluster": 1.88, "HSE06-D3(BJ)": 1.82, "rev-vdW-DF2": 1.68, "RPBE": 1.89, "ωB97M-V": 1.79}, {"member": "1, (*O)₂Si(OH)₂, bond to *O (a back bond)", "note": "Its own record lists a doubt.", "r²SCAN+rVV10": 1.24, "CCSD(T) on a cluster": 1.41, "HSE06-D3(BJ)": 1.38, "rev-vdW-DF2": 1.26, "RPBE": 1.58, "ωB97M-V": 1.33}, {"member": "2, (*O)Si(OH)₃, bond to *O (a back bond)", "note": "Only a later part of the step has a saddle."}], "agreement": {"margin": 0.03, "all methods but CCSD(T) on a cluster and RPBE": {"on_each_member's_sign": {"agree": 2, "disagree": 0}, "on_each_pair's_order": {"agree": 1, "disagree": 0}}, "all methods": {"on_each_member's_sign": {"agree": 2, "disagree": 0}, "on_each_pair's_order": {"agree": 1, "disagree": 0}}, "HSE06-D3(BJ) against r²SCAN+rVV10": {"on_each_member's_sign": {"agree": 2, "disagree": 0}, "on_each_pair's_order": {"agree": 1, "disagree": 0}, "mean_difference": 0.125, "mean_absolute_difference_as_percent_of_the_mean_size": 8.5, "mean_absolute_difference_in_changes_between_members_as_percent_of_their_mean_size": 6.4}, "rev-vdW-DF2 against r²SCAN+rVV10": {"on_each_member's_sign": {"agree": 2, "disagree": 0}, "on_each_pair's_order": {"agree": 1, "disagree": 0}, "mean_difference": -0.005, "mean_absolute_difference_as_percent_of_the_mean_size": 1.7, "mean_absolute_difference_in_changes_between_members_as_percent_of_their_mean_size": 10.6}, "ωB97M-V against r²SCAN+rVV10": {"on_each_member's_sign": {"agree": 2, "disagree": 0}, "on_each_pair's_order": {"agree": 1, "disagree": 0}, "mean_difference": 0.085, "mean_absolute_difference_as_percent_of_the_mean_size": 5.8, "mean_absolute_difference_in_changes_between_members_as_percent_of_their_mean_size": 2.1}, "CCSD(T) on a cluster against r²SCAN+rVV10": {"on_each_member's_sign": {"agree": 2, "disagree": 0}, "on_each_pair's_order": {"agree": 1, "disagree": 0}, "mean_difference": 0.17, "mean_absolute_difference_as_percent_of_the_mean_size": 11.5, "mean_absolute_difference_in_changes_between_members_as_percent_of_their_mean_size": 0.0}, "RPBE against r²SCAN+rVV10": {"on_each_member's_sign": {"agree": 2, "disagree": 0}, "on_each_pair's_order": {"agree": 1, "disagree": 0}, "mean_difference": 0.26, "mean_absolute_difference_as_percent_of_the_mean_size": 17.6, "mean_absolute_difference_in_changes_between_members_as_percent_of_their_mean_size": 34.0}}}, {"quantity": "the largest rise on the whole way from the reactants to the products, any desorption included, in eV", "methods_and_checks": ["Plane-wave PAW DFT on slabs in the DFT code, with no zero-point terms. A learned potential proposed the structures, r²SCAN+rVV10 converged them, and any other method is a single point on those. Where 17 saddles from the same search were set against experiments, mostly for small molecules on silicon and metals, r²SCAN+rVV10's energy from the gas was off by 0.38 eV on average (70% of their mean size), and too low in 16. Against seven measured activation energies of eliminations from silanes, halodisilanes and germanes in the gas, r²SCAN+rVV10 with zero-point terms was off by 0.18 eV on average (8%), and missed our mark on the changes between like reactions (0.28 eV off, or about 100% of their mean size). On those molecules ωB97M-V (7%) and CCSD(T) (5%) met our marks. The highest step of one atom's removal didn't predict the measured activation energies of eight whole etches of Si and SiO₂, and missed our mark. Three of those, all by halogens or their atoms, had a stage for which no path to a stable product was found, and the other five were off by 0.8 eV on average (about 80%). RPBE has no dispersion term, so can put a state that dispersion binds, as it does a large adsorbed molecule, far too high. The methods' agreement is therefore also counted without it. A value “on a cluster” is a hybrid's on the slab, corrected to the named method on a cluster that is cut from it, and so isn't independent of that hybrid's."], "members": [{"member": "0, (*O)₃Si(OH), bond to *O (a back bond)", "note": "Its own record lists a doubt. It includes the relay's own desorption. In r²SCAN+rVV10 its surface after the step lies 0.45 eV above the lowest product found, so a better way to the gas may need up to that much less.", "r²SCAN+rVV10": 1.85, "CCSD(T) on a cluster": 1.88, "HSE06-D3(BJ)": 1.84, "rev-vdW-DF2": 1.85, "RPBE": 1.89, "ωB97M-V": 1.79}, {"member": "1, (*O)₂Si(OH)₂, bond to *O (a back bond)", "note": "Its own record lists a doubt.", "r²SCAN+rVV10": 1.24, "CCSD(T) on a cluster": 1.41, "HSE06-D3(BJ)": 1.38, "rev-vdW-DF2": 1.26, "RPBE": 1.58, "ωB97M-V": 1.33}, {"member": "2, (*O)Si(OH)₃, bond to *O (a back bond)", "note": "Only a later part of the step has a saddle."}], "agreement": {"margin": 0.03, "all methods but CCSD(T) on a cluster and RPBE": {"on_each_member's_sign": {"agree": 2, "disagree": 0}, "on_each_pair's_order": {"agree": 1, "disagree": 0}}, "all methods": {"on_each_member's_sign": {"agree": 2, "disagree": 0}, "on_each_pair's_order": {"agree": 1, "disagree": 0}}, "HSE06-D3(BJ) against r²SCAN+rVV10": {"on_each_member's_sign": {"agree": 2, "disagree": 0}, "on_each_pair's_order": {"agree": 1, "disagree": 0}, "mean_difference": 0.065, "mean_absolute_difference_as_percent_of_the_mean_size": 4.9, "mean_absolute_difference_in_changes_between_members_as_percent_of_their_mean_size": 24.6}, "rev-vdW-DF2 against r²SCAN+rVV10": {"on_each_member's_sign": {"agree": 2, "disagree": 0}, "on_each_pair's_order": {"agree": 1, "disagree": 0}, "mean_difference": 0.01, "mean_absolute_difference_as_percent_of_the_mean_size": 0.6, "mean_absolute_difference_in_changes_between_members_as_percent_of_their_mean_size": 3.3}, "ωB97M-V against r²SCAN+rVV10": {"on_each_member's_sign": {"agree": 2, "disagree": 0}, "on_each_pair's_order": {"agree": 1, "disagree": 0}, "mean_difference": 0.015, "mean_absolute_difference_as_percent_of_the_mean_size": 4.9, "mean_absolute_difference_in_changes_between_members_as_percent_of_their_mean_size": 24.6}, "CCSD(T) on a cluster against r²SCAN+rVV10": {"on_each_member's_sign": {"agree": 2, "disagree": 0}, "on_each_pair's_order": {"agree": 1, "disagree": 0}, "mean_difference": 0.1, "mean_absolute_difference_as_percent_of_the_mean_size": 6.5, "mean_absolute_difference_in_changes_between_members_as_percent_of_their_mean_size": 23.0}, "RPBE against r²SCAN+rVV10": {"on_each_member's_sign": {"agree": 2, "disagree": 0}, "on_each_pair's_order": {"agree": 1, "disagree": 0}, "mean_difference": 0.19, "mean_absolute_difference_as_percent_of_the_mean_size": 12.3, "mean_absolute_difference_in_changes_between_members_as_percent_of_their_mean_size": 49.2}}}, {"quantity": "the saddle's energy from the gas, in eV", "methods_and_checks": ["Plane-wave PAW DFT on slabs in the DFT code, with no zero-point terms. A learned potential proposed the structures, r²SCAN+rVV10 converged them, and any other method is a single point on those. Where 17 saddles from the same search were set against experiments, mostly for small molecules on silicon and metals, r²SCAN+rVV10's energy from the gas was off by 0.38 eV on average (70% of their mean size), and too low in 16. Against seven measured activation energies of eliminations from silanes, halodisilanes and germanes in the gas, r²SCAN+rVV10 with zero-point terms was off by 0.18 eV on average (8%), and missed our mark on the changes between like reactions (0.28 eV off, or about 100% of their mean size). On those molecules ωB97M-V (7%) and CCSD(T) (5%) met our marks. The highest step of one atom's removal didn't predict the measured activation energies of eight whole etches of Si and SiO₂, and missed our mark. Three of those, all by halogens or their atoms, had a stage for which no path to a stable product was found, and the other five were off by 0.8 eV on average (about 80%). RPBE has no dispersion term, so can put a state that dispersion binds, as it does a large adsorbed molecule, far too high. The methods' agreement is therefore also counted without it. A value “on a cluster” is a hybrid's on the slab, corrected to the named method on a cluster that is cut from it, and so isn't independent of that hybrid's."], "members": [{"member": "0, (*O)₃Si(OH), bond to *O (a back bond)", "note": "Its own record lists a doubt.", "r²SCAN+rVV10": 0.17, "CCSD(T) on a cluster": 0.53, "HSE06-D3(BJ)": 0.35, "rev-vdW-DF2": 0.26, "RPBE": 1.16, "ωB97M-V": 0.42}, {"member": "1, (*O)₂Si(OH)₂, bond to *O (a back bond)", "note": "Its own record lists a doubt.", "r²SCAN+rVV10": -0.2, "CCSD(T) on a cluster": 0.15, "HSE06-D3(BJ)": -0.01, "rev-vdW-DF2": -0.1, "RPBE": 0.88, "ωB97M-V": 0.06}, {"member": "2, (*O)Si(OH)₃, bond to *O (a back bond)", "note": "Only a later part of the step has a saddle."}], "agreement": {"margin": 0.03, "all methods but CCSD(T) on a cluster and RPBE": {"on_each_member's_sign": {"agree": 1, "disagree": 1}, "on_each_pair's_order": {"agree": 1, "disagree": 0}}, "all methods": {"on_each_member's_sign": {"agree": 1, "disagree": 1}, "on_each_pair's_order": {"agree": 1, "disagree": 0}}, "HSE06-D3(BJ) against r²SCAN+rVV10": {"on_each_member's_sign": {"agree": 1, "disagree": 0, "too_close_to_tell": 1}, "on_each_pair's_order": {"agree": 1, "disagree": 0}, "mean_difference": 0.185, "mean_absolute_difference_as_percent_of_the_mean_size": 100.0, "mean_absolute_difference_in_changes_between_members_as_percent_of_their_mean_size": 2.7}, "rev-vdW-DF2 against r²SCAN+rVV10": {"on_each_member's_sign": {"agree": 2, "disagree": 0}, "on_each_pair's_order": {"agree": 1, "disagree": 0}, "mean_difference": 0.095, "mean_absolute_difference_as_percent_of_the_mean_size": 51.4, "mean_absolute_difference_in_changes_between_members_as_percent_of_their_mean_size": 2.7}, "ωB97M-V against r²SCAN+rVV10": {"on_each_member's_sign": {"agree": 1, "disagree": 1}, "on_each_pair's_order": {"agree": 1, "disagree": 0}, "mean_difference": 0.255, "mean_absolute_difference_as_percent_of_the_mean_size": 137.8, "mean_absolute_difference_in_changes_between_members_as_percent_of_their_mean_size": 2.7}, "CCSD(T) on a cluster against r²SCAN+rVV10": {"on_each_member's_sign": {"agree": 1, "disagree": 1}, "on_each_pair's_order": {"agree": 1, "disagree": 0}, "mean_difference": 0.355, "mean_absolute_difference_as_percent_of_the_mean_size": 191.9, "mean_absolute_difference_in_changes_between_members_as_percent_of_their_mean_size": 2.7}, "RPBE against r²SCAN+rVV10": {"on_each_member's_sign": {"agree": 1, "disagree": 1}, "on_each_pair's_order": {"agree": 1, "disagree": 0}, "mean_difference": 1.03, "mean_absolute_difference_as_percent_of_the_mean_size": 559.5, "mean_absolute_difference_in_changes_between_members_as_percent_of_their_mean_size": 24.3}}}, {"quantity": "the adsorption energy, in eV", "methods_and_checks": ["Plane-wave PAW DFT on slabs in the DFT code, with no zero-point terms. A learned potential proposed the structures, r²SCAN+rVV10 converged them, and any other method is a single point on those. Where 17 saddles from the same search were set against experiments, mostly for small molecules on silicon and metals, r²SCAN+rVV10's energy from the gas was off by 0.38 eV on average (70% of their mean size), and too low in 16. Against seven measured activation energies of eliminations from silanes, halodisilanes and germanes in the gas, r²SCAN+rVV10 with zero-point terms was off by 0.18 eV on average (8%), and missed our mark on the changes between like reactions (0.28 eV off, or about 100% of their mean size). On those molecules ωB97M-V (7%) and CCSD(T) (5%) met our marks. The highest step of one atom's removal didn't predict the measured activation energies of eight whole etches of Si and SiO₂, and missed our mark. Three of those, all by halogens or their atoms, had a stage for which no path to a stable product was found, and the other five were off by 0.8 eV on average (about 80%). RPBE has no dispersion term, so can put a state that dispersion binds, as it does a large adsorbed molecule, far too high. The methods' agreement is therefore also counted without it. A value “on a cluster” is a hybrid's on the slab, corrected to the named method on a cluster that is cut from it, and so isn't independent of that hybrid's."], "members": [{"member": "0, (*O)₃Si(OH), bond to *O (a back bond)", "note": "Its own record lists a doubt.", "r²SCAN+rVV10": -1.55, "CCSD(T) on a cluster": -1.35, "HSE06-D3(BJ)": -1.46, "rev-vdW-DF2": -1.42, "RPBE": -0.73, "ωB97M-V": -1.38}, {"member": "1, (*O)₂Si(OH)₂, bond to *O (a back bond)", "note": "Its own record lists a doubt.", "r²SCAN+rVV10": -1.44, "CCSD(T) on a cluster": -1.26, "HSE06-D3(BJ)": -1.39, "rev-vdW-DF2": -1.36, "RPBE": -0.7, "ωB97M-V": -1.27}, {"member": "2, (*O)Si(OH)₃, bond to *O (a back bond)", "note": "Its own record lists a doubt. Its path starts with one bond already parted, for which no saddle was located.", "r²SCAN+rVV10": -1.53, "CCSD(T) on a cluster": -1.35, "HSE06-D3(BJ)": -1.45, "rev-vdW-DF2": -1.43, "RPBE": -0.74, "ωB97M-V": -1.36}], "agreement": {"margin": 0.03, "all methods but CCSD(T) on a cluster and RPBE": {"on_each_member's_sign": {"agree": 3, "disagree": 0}, "on_each_pair's_order": {"agree": 2, "disagree": 0, "too_close_to_tell": 1}}, "all methods": {"on_each_member's_sign": {"agree": 3, "disagree": 0}, "on_each_pair's_order": {"agree": 1, "disagree": 0, "too_close_to_tell": 2}}, "HSE06-D3(BJ) against r²SCAN+rVV10": {"on_each_member's_sign": {"agree": 3, "disagree": 0}, "on_each_pair's_order": {"agree": 2, "disagree": 0, "too_close_to_tell": 1}, "mean_difference": 0.0733, "mean_absolute_difference_as_percent_of_the_mean_size": 4.9, "mean_absolute_difference_in_changes_between_members_as_percent_of_their_mean_size": 36.4}, "rev-vdW-DF2 against r²SCAN+rVV10": {"on_each_member's_sign": {"agree": 3, "disagree": 0}, "on_each_pair's_order": {"agree": 2, "disagree": 0, "too_close_to_tell": 1}, "mean_difference": 0.103, "mean_absolute_difference_as_percent_of_the_mean_size": 6.9, "mean_absolute_difference_in_changes_between_members_as_percent_of_their_mean_size": 45.5}, "ωB97M-V against r²SCAN+rVV10": {"on_each_member's_sign": {"agree": 3, "disagree": 0}, "on_each_pair's_order": {"agree": 2, "disagree": 0, "too_close_to_tell": 1}, "mean_difference": 0.17, "mean_absolute_difference_as_percent_of_the_mean_size": 11.3, "mean_absolute_difference_in_changes_between_members_as_percent_of_their_mean_size": 0.0}, "CCSD(T) on a cluster against r²SCAN+rVV10": {"on_each_member's_sign": {"agree": 3, "disagree": 0}, "on_each_pair's_order": {"agree": 2, "disagree": 0, "too_close_to_tell": 1}, "mean_difference": 0.187, "mean_absolute_difference_as_percent_of_the_mean_size": 12.4, "mean_absolute_difference_in_changes_between_members_as_percent_of_their_mean_size": 18.2}, "RPBE against r²SCAN+rVV10": {"on_each_member's_sign": {"agree": 3, "disagree": 0}, "on_each_pair's_order": {"agree": 1, "disagree": 0, "too_close_to_tell": 2}, "mean_difference": 0.783, "mean_absolute_difference_as_percent_of_the_mean_size": 52.0, "mean_absolute_difference_in_changes_between_members_as_percent_of_their_mean_size": 72.7}}}, {"quantity": "the reaction energy, in eV", "methods_and_checks": ["Plane-wave PAW DFT on slabs in the DFT code, with no zero-point terms. A learned potential proposed the structures, r²SCAN+rVV10 converged them, and any other method is a single point on those. Where 17 saddles from the same search were set against experiments, mostly for small molecules on silicon and metals, r²SCAN+rVV10's energy from the gas was off by 0.38 eV on average (70% of their mean size), and too low in 16. Against seven measured activation energies of eliminations from silanes, halodisilanes and germanes in the gas, r²SCAN+rVV10 with zero-point terms was off by 0.18 eV on average (8%), and missed our mark on the changes between like reactions (0.28 eV off, or about 100% of their mean size). On those molecules ωB97M-V (7%) and CCSD(T) (5%) met our marks. The highest step of one atom's removal didn't predict the measured activation energies of eight whole etches of Si and SiO₂, and missed our mark. Three of those, all by halogens or their atoms, had a stage for which no path to a stable product was found, and the other five were off by 0.8 eV on average (about 80%). RPBE has no dispersion term, so can put a state that dispersion binds, as it does a large adsorbed molecule, far too high. The methods' agreement is therefore also counted without it. A value “on a cluster” is a hybrid's on the slab, corrected to the named method on a cluster that is cut from it, and so isn't independent of that hybrid's."], "members": [{"member": "0, (*O)₃Si(OH), bond to *O (a back bond)", "note": "Its own record lists a doubt. It's to the lowest product found, which is at another bond or site than the path. The path's own is +0.30 eV in r²SCAN+rVV10.", "r²SCAN+rVV10": -0.16, "CCSD(T) on a cluster": -0.05, "HSE06-D3(BJ)": -0.05, "rev-vdW-DF2": -0.06, "RPBE": 0.31, "ωB97M-V": -0.12}, {"member": "1, (*O)₂Si(OH)₂, bond to *O (a back bond)", "note": "Its own record lists a doubt. It's to the lowest product found. The path's own is -0.21 eV in r²SCAN+rVV10.", "r²SCAN+rVV10": -0.34, "CCSD(T) on a cluster": -0.19, "HSE06-D3(BJ)": -0.28, "rev-vdW-DF2": -0.29, "RPBE": 0.16, "ωB97M-V": -0.22}, {"member": "2, (*O)Si(OH)₃, bond to *O (a back bond)", "note": "Its own record lists a doubt. It's to the lowest product found. The path's own is +0.74 eV in r²SCAN+rVV10.", "r²SCAN+rVV10": 0.66, "CCSD(T) on a cluster": 0.65, "HSE06-D3(BJ)": 0.7, "rev-vdW-DF2": 0.58, "RPBE": -0.14, "ωB97M-V": 0.63}], "agreement": {"margin": 0.03, "all methods but CCSD(T) on a cluster and RPBE": {"on_each_member's_sign": {"agree": 3, "disagree": 0}, "on_each_pair's_order": {"agree": 3, "disagree": 0}}, "all methods": {"on_each_member's_sign": {"agree": 0, "disagree": 3}, "on_each_pair's_order": {"agree": 1, "disagree": 2}}, "HSE06-D3(BJ) against r²SCAN+rVV10": {"on_each_member's_sign": {"agree": 3, "disagree": 0}, "on_each_pair's_order": {"agree": 3, "disagree": 0}, "mean_difference": 0.07, "mean_absolute_difference_as_percent_of_the_mean_size": 18.1, "mean_absolute_difference_in_changes_between_members_as_percent_of_their_mean_size": 7.0}, "rev-vdW-DF2 against r²SCAN+rVV10": {"on_each_member's_sign": {"agree": 3, "disagree": 0}, "on_each_pair's_order": {"agree": 3, "disagree": 0}, "mean_difference": 0.0233, "mean_absolute_difference_as_percent_of_the_mean_size": 19.8, "mean_absolute_difference_in_changes_between_members_as_percent_of_their_mean_size": 18.0}, "ωB97M-V against r²SCAN+rVV10": {"on_each_member's_sign": {"agree": 3, "disagree": 0}, "on_each_pair's_order": {"agree": 3, "disagree": 0}, "mean_difference": 0.0433, "mean_absolute_difference_as_percent_of_the_mean_size": 16.4, "mean_absolute_difference_in_changes_between_members_as_percent_of_their_mean_size": 15.0}, "CCSD(T) on a cluster against r²SCAN+rVV10": {"on_each_member's_sign": {"agree": 3, "disagree": 0}, "on_each_pair's_order": {"agree": 3, "disagree": 0}, "mean_difference": 0.0833, "mean_absolute_difference_as_percent_of_the_mean_size": 23.3, "mean_absolute_difference_in_changes_between_members_as_percent_of_their_mean_size": 16.0}, "RPBE against r²SCAN+rVV10": {"on_each_member's_sign": {"agree": 0, "disagree": 3}, "on_each_pair's_order": {"agree": 1, "disagree": 2}, "mean_difference": 0.0567, "mean_absolute_difference_as_percent_of_the_mean_size": 152.6, "mean_absolute_difference_in_changes_between_members_as_percent_of_their_mean_size": 130.0}}}]}